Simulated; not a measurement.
{"guest": "Br", "face": "RuAl(100)", "about": "Br in place of Ru, from the face inwards. That bears on whether it gathers at the face of a growing film of RuAl, or is buried in it. The face was cut from the crystal with a = 2.99 Å, with Al outermost.", "method": "Plane-wave PAW DFT in VASP 6.6.1, with its usual datasets at 450 eV. rev-vdW-DF2 made the structures, from the proposals of the learned potential PET-MAD. RPBE, BEEF-vdW and r²SCAN+rVV10 are single points on those, with all lengths scaled to each one's own lattice. The face is an ideal one, in a small cell with no other defect, and energies are electronic unless they say otherwise. The slab is Al40Ru32, 11.8 Å thick with its lowest 24 atoms held, in a cell of 0.72 nm² by 25.5 Å. Its k-mesh is 3×3 for structures and 4×4 shifted for energies, which are extrapolated from a Gaussian smearing of 0.2 eV, and have a dipole correction. The slab's runs have no spin, and each state was tested for a magnet from one start in rev-vdW-DF2. Against rev-vdW-DF2's, lengths are +1.0% in RPBE, +0.6% in BEEF-vdW, -0.4% in r²SCAN+rVV10. The guest is counted from HBr less ½ H2, in the gas, and the atom that it replaces from solid Ru, which needn't be in equilibrium with this compound.", "search": "One Ru atom was replaced in each of 2 of its planes. At each site, PET-MAD relaxed 32 starts up to 1.5 Å off the site, and DFT the lowest one or two that stayed within 2.4 Å of it and left the other atoms on theirs. Any structure in which whole planes of the film had slid was set aside, even if lower, since these values are for the unfaulted film. The guest may be lower between the atoms, on top of the face, or where a neighbour has filled the site, none of which is sought here, and nor is any barrier.", "known_errors": ["Our check against measurements, mostly quoted ones, had only lone atoms in pure metals, with no halogen and only two on a lattice site. It added the interstitials' zero-point energies. For the deepest H's energy against the enthalpy of solution in the bulk, in 14 cases (H), rev-vdW-DF2 was off by a mean 0.11 eV (24% of their mean size), and by 21% in the changes between them, which met our mark. The first figure is 42% in RPBE, 52% in BEEF-vdW and 23% in r²SCAN+rVV10. For the face's state against the deepest, beside the enthalpy of segregation, in 15 cases (C, S, Si and H), rev-vdW-DF2 was off by a mean 0.29 eV (23% of their mean size), and by 56% in the changes between them, which missed our mark. The first figure is 25% in RPBE, 25% in BEEF-vdW and 30% in r²SCAN+rVV10. Those on a lattice site were off by 0.70 eV (50%) and 0.75 eV (79%), against measurements that we had marked beforehand as weak.", "In random samples, the differences between a case's states and tops moved by a mean 0.01 eV (1% of their mean size) and at most 0.10 eV, in 174 cases, with two more k-points each way in rev-vdW-DF2. Lone atoms' formation energies then moved by a mean 0.01 eV (1% of their mean size) and at most 0.14 eV, in 171 cases. The Bader charges' grid wasn't tested.", "Our DFT code, a second code with its own datasets, differed on the energies between states and tops by a mean 0.02 eV (1% of their mean size) and at most 0.14 eV, in 122 cases, and in r²SCAN+rVV10 by a mean 0.02 eV (1% of their mean size) and at most 0.15 eV, in 122 cases. It didn't repeat the formation energies.", "On lattice sites, a larger slab moved those differences in rev-vdW-DF2 by a mean 0.11 eV (13% of their mean size) and at most 0.53 eV, in 18 cases, and the formation energies by a mean 0.09 eV (5% of their mean size) and at most 0.59 eV, in 20 cases.", "Between the atoms, a larger slab moved those differences in rev-vdW-DF2 by a mean 0.08 eV (4% of their mean size) and at most 0.37 eV, in 9 cases, and the formation energies by a mean 0.05 eV (4% of their mean size) and at most 0.20 eV, in 9 cases.", "With three times the starts, on the same potential, 1 of 119 states and 1 of 15 tops were new or over 0.05 eV lower."], "sites": [{"site_under_the_outermost_atoms_Å": 1.3, "the_guest_lies": "in the site", "formation_energy_eV": {"rev-vdW-DF2": 3.95, "RPBE": 4.73, "BEEF-vdW": 4.48, "r²SCAN+rVV10": 4.68, "range": "0.78 eV, 17% of their mean size", "signs": "agree"}, "energy_over_that_at_4.3_Å_eV": {"rev-vdW-DF2": 0.53, "RPBE": 0.62, "BEEF-vdW": 0.63, "r²SCAN+rVV10": 0.78, "range": "0.25 eV, 39% of their mean size", "signs": "agree"}, "in_rev-vdW-DF2": {"move_off_the_site_Å": 0.47, "height_over_the_clean_face's_outermost_atoms_Å": -1.49, "nearest_neighbours_Å": {"Al": [2.49, 2.73, 2.73, 2.74, 2.83, 2.83, 2.9, 2.95], "Ru": [2.59, 2.59, 2.74]}, "bader_charge_e": -0.8, "largest_move_of_a_film_atom_Å": 0.5, "it_and_its_neighbours_Å": "Br 0.00 0.00 -1.49; Al 0.00 1.99 -2.97; Ru -2.00 1.61 -1.18; Ru 2.00 1.61 -1.18; Al -2.30 -0.47 -2.89; Al 2.30 -0.47 -2.89; Ru 0.00 -0.38 -4.20; Al 0.00 1.98 0.41; Al -2.21 -0.51 0.20; Al 2.21 -0.50 0.20; Al 0.00 -2.46 0.06; Al 0.00 -2.62 -2.85"}}, {"site_under_the_outermost_atoms_Å": 4.3, "the_guest_lies": "in the site", "formation_energy_eV": {"rev-vdW-DF2": 3.42, "RPBE": 4.11, "BEEF-vdW": 3.85, "r²SCAN+rVV10": 3.91, "range": "0.69 eV, 18% of their mean size", "signs": "agree"}, "in_rev-vdW-DF2": {"move_off_the_site_Å": 0.19, "height_over_the_clean_face's_outermost_atoms_Å": -4.48, "nearest_neighbours_Å": {"Al": [2.67, 2.68, 2.69, 2.7, 2.86, 2.88, 2.88, 2.89], "Ru": [2.73, 2.94, 2.94, 2.98, 2.99]}, "bader_charge_e": -0.78, "largest_move_of_a_film_atom_Å": 0.21, "it_and_its_neighbours_Å": "Br 0.00 0.00 -4.48; Al 0.00 2.28 -5.87; Al 2.30 -0.03 -5.87; Al -2.30 -0.03 -5.87; Al 0.00 -2.32 -5.86; Ru 0.00 -0.03 -7.22; Al 0.00 2.20 -2.66; Al 2.22 -0.03 -2.66; Al -2.23 -0.03 -2.66; Al 0.00 -2.25 -2.66; Ru 2.08 2.06 -4.26; Ru -2.09 2.06 -4.26; Ru 2.09 -2.12 -4.26; Ru -2.09 -2.12 -4.26"}}], "doubts": ["Some of these results are doubtful; see the notes after them."], "notes_on_the_results": {"doubts": ["The state at 1.3 Å isn't the lowest that was found. A structure with the guest over 2.4 Å from the site lies 4.53 eV lower, in rev-vdW-DF2 on the structures' mesh, and such structures weren't sought for themselves."]}, "run_times": ["rev-vdW-DF2 single points on a crystal at several volumes in VASP, 2 runs (2 atoms): 370 to 379 s each on 16 vCPUs (AMD EPYC).", "RPBE single points on a crystal at several volumes in VASP, 2 runs (2 atoms): 29 to 45 s each on 16 vCPUs (AMD EPYC).", "BEEF-vdW single points on a crystal at several volumes in VASP, 2 runs (2 atoms): 378 to 384 s each on 16 vCPUs (AMD EPYC).", "r²SCAN+rVV10 single points on a crystal at several volumes in VASP, 2 runs (2 atoms): 96 to 132 s each on 16 vCPUs (AMD EPYC).", "a search with the learned potential PET-MAD, 3 runs (72 atoms): 42 to 118 s each on 16 vCPUs (AMD EPYC).", "rev-vdW-DF2 relaxation of a slab in VASP, with the learned potential PET-MAD choosing the steps, 5 runs (72 atoms): 925 to 1,344 s each on 16 vCPUs (AMD EPYC, Intel Xeon).", "rev-vdW-DF2 single point on a slab in VASP, with Bader's charges by critic2, 3 runs (72 atoms): 639 to 740 s each on 16 vCPUs (AMD EPYC).", "RPBE, BEEF-vdW and r²SCAN+rVV10 single points on a slab in VASP, 3 runs (72 atoms): 2,734 to 4,003 s each on 16 vCPUs (AMD EPYC, Intel Xeon).", "rev-vdW-DF2 test for spin in VASP, 3 runs (72 atoms): 2,031 to 2,741 s each on 16 vCPUs (AMD EPYC).", "rev-vdW-DF2 relaxation of a molecule, and its single points in four functionals, in VASP, 2 runs (2 atoms): 132 to 145 s each on 16 vCPUs (AMD EPYC)."]}